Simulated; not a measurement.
{"formula": "La2O2S", "space_group": "P-3m1", "property": "the gap and the moments in a hybrid functional", "method": {"name": "a hybrid functional, starting from the crystal as relaxed in r²SCAN", "program": "dft", "settings": {"hybrid": "r2SCANh"}, "run_in": "r²SCANh", "as_run": ["The DFT code calculated the crystal as relaxed in r²SCAN, with no atom moved, in r²SCANh, which has 10% exact exchange at every range, with the rest of exchange and correlation from r²SCAN."], "in_general": "Bands and any moments are made self-consistent in the hybrid from the ground state's magnetic order, with atoms held and without spin–orbit coupling. The less a crystal screens, the more exact exchange it needs. In our tests against 125 nonmagnetic solids' measured gaps, HSE06 was mostly nearer where PBE0 gave under 5 eV, which averaged 0.5 too wide. PBE0 was nearer above. Beyond 6.5 eV both fell short. The DFT code gives the levels and the moments, and our own scripts find the band edges among them."}, "notes": ["The DFT code calculated the crystal as relaxed in r²SCAN, with no atom moved, in r²SCANh, which has 10% exact exchange at every range, with the rest of exchange and correlation from r²SCAN."], "structure": {"cell": {"a": 4.059, "c": 6.963}, "sites": [["La", "2d", "1/3", "2/3", 0.2807], ["O", "2d", "1/3", "2/3", 0.6277], ["S", "1a", 0, 0, 0]], "relaxed_in": "r²SCAN", "starting_structure": "a measured one from the Crystallography Open Database"}, "values": {"band_gap_by_r²SCANh_in_eV": 4.03}, "notes_on_the_results": {"notes": ["Band gap (r²SCANh): 4.03 eV, indirect, from A to K. The least direct gap is 4.30 eV, at Γ. r²SCAN's own gap is 3.38 eV, and its least direct gap is 3.57 eV."]}, "run_times": {"this_calculation": ["r²SCANh single point with band energies (5 atoms, 75 k-points, bands at 5 k-points): 8 s on 16 vCPUs (AMD EPYC)."]}}